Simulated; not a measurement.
{"material": "amorphous SiO₂/largely crystalline HfO₂ with an oxide layer of 50% V and 50% Y", "family": "dipole layers between amorphous silica and largely crystalline hafnia", "design": {"dopant": "V", "codopant": "Y", "share": 50}, "added_cations_1e14_per_cm2": {"V": 3.63, "Y": 3.63}, "method": "Learned potentials made this structure. NEP89 quenched the two films, and PET-MAD relaxed them, and then, with every mass set to 25 u, melted the middle of the stack at 5000 K, held it at 3200 K for 4.5 ps, cooled it to 1400 K in 9 ps and then to 100 K, and relaxed it. r²SCAN at 500 eV (PAW, Γ point, dipole correction) then relaxed it for up to 12 steps, towards 0.12 eV/Å. Atoms tagged 0 stayed where the potentials put them, and those tagged 2 moved as one body. The undoped stacks' and crystalline oxides' values were calculated beforehand in the DFT code, with the same PAW files. A threshold shift is the vacuum step of a blank, which is the same stack with a layer of HfO₂, less this stack's.", "check_against_measurements": "This method missed its check: for six elements, differences between mean shifts were 0.32 V off, where 0.25 was allowed and predicting no change gives 0.44. That supports a large change's direction, and not its size. The other quantities are unchecked. No measured shift was compared for V. Measured with Y alone, in other stacks: −0.14 V for 0.1 nm of its oxide, and −0.22 V for 0.7 nm (Zheng et al., IEEE Transactions on Electron Devices, 2022).", "limits": "There is no silicon channel, gate metal or fixed charge, and the layer was put at the interface by hand. The potentials have no explicit long-range electrostatics. PET-MAD's energies favour large dipoles more than r²SCAN's do, so it probably exaggerates differences between layers. The slab's free faces can set its gap. The melt's height is fixed by an assumed volume for each oxide, which the added thickness mostly repeats.", "note": "This is one small glass. Its step scatters from glass to glass by 0.6 to 1.2 V, depending on the layer, so only the mean of many is a prediction. A state's shares are as the DFT code divides it among the atoms, and another division would give other shares.", "zero_of_the_shifts": "The blank only adds HfO₂ to HfO₂, which should shift nothing, yet its vacuum step lies 0.26 ± 0.05 V from that of the stack with no layer, for an unknown cause. So the zero of these shifts is unsure by about that much, and those from the blank were mostly more negative than the measured ones. This layer's mean shift is negative from the blank and positive from the stack with no layer, so the calculation doesn't show which way it moves a threshold.", "threshold_shift_of_all_cells_V": {"mean": -0.261, "standard_error": 0.068, "cells": 127, "mean_from_the_stack_with_no_layer": 0.007}, "r2SCAN": {"vacuum_step_hafnia_less_silica_eV": -0.588, "slab_gap_eV": 1.517, "highest_filled_state_shares": {"Si": 0.0, "O": 0.95, "Hf": 0.04, "Y": 0.0, "V": 0.0}, "lowest_empty_state_shares": {"Si": 0.02, "O": 0.27, "Hf": 0.0, "Y": 0.0, "V": 0.7}, "threshold_shift_V": -1.038, "largest_force_left_eV_per_angstrom": 0.089, "dopants": {"V": {"effective_coordination_number": 3.9, "oxygen_bond_angstrom": 1.719, "share_of_its_oxygens_on_Si": 0.44, "share_of_its_oxygens_on_Hf": 0.38}, "Y": {"effective_coordination_number": 5.24, "oxygen_bond_angstrom": 2.255, "share_of_its_oxygens_on_Si": 0.33, "share_of_its_oxygens_on_Hf": 0.62}}, "Si_O_Si_bridges": 36, "oxygens_on_one_Si": 25, "O_O_bonds": 0}, "structure_from_the_learned_potentials": {"cell_angstrom": [10.5, 10.5, 30.0], "elements": "Si Si O O Si O O Si O Si Si Si O O O O Si Si O O O O Si O O O O O Si O Si O O O O O Si O Si O Si O O O O O O O O O Si O Si Si Si Si O Si O O O O O Si Si O O O O O O Si O O O O O O Hf O O O O O Hf O O Hf O Hf O O Hf O O O Hf Hf O Hf Hf O O Hf O O O O Hf Hf O Hf Hf Hf O O O O Hf O O O O O O O Hf O Hf Hf O O Hf O O O O Hf Hf Hf O Hf O O Y O O O O O Y O O O O O O Y Y O V O V O V O V O", "tags": "100111101110010111010010101001011010100111000111111010001110000100111010112212212112222221111121121222211212222121211112221111112122212121211122111111111111111111111111", "positions_angstrom": [[6.192, 1.63, 12.493], [10.06, 7.42, 6.503], [2.42, 7.739, 7.642], [3.703, 8.245, 10.025], [6.083, 7.557, 19.735], [0.45, 3.324, 9.609], [6.179, 8.239, 11.068], [6.4, 3.985, 7.05], [6.924, 0.773, 11.302], [9.637, 2.762, 10.371], [5.287, 2.15, 17.383], [7.18, 6.887, 6.197], [9.618, 8.591, 7.555], [0.35, 3.148, 14.592], [2.889, 2.609, 8.566], [0.455, 9.352, 9.853], [1.842, 3.134, 13.978], [7.546, 4.745, 9.838], [6.654, 5.325, 6.107], [1.843, 4.022, 12.675], [2.307, 5.9, 5.846], [6.117, 7.909, 5.466], [4.92, 3.894, 11.45], [0.992, 3.598, 7.04], [3.863, 4.308, 10.275], [8.722, 7.001, 5.637], [7.331, 6.474, 12.664], [6.251, 1.048, 8.614], [8.091, 9.01, 7.92], [4.68, 4.669, 12.813], [3.432, 8.661, 8.492], [5.727, 0.71, 13.771], [0.327, 9.822, 12.376], [0.709, 1.144, 8.487], [4.899, 2.294, 11.772], [4.889, 4.062, 7.619], [7.542, 7.323, 11.336], [2.571, 5.163, 8.32], [4.986, 8.916, 6.091], [0.86, 7.311, 11.478], [1.456, 0.008, 9.339], [8.889, 8.272, 11.37], [0.806, 8.001, 5.599], [0.138, 6.085, 7.264], [6.625, 2.439, 6.468], [8.955, 4.642, 15.705], [8.678, 1.691, 9.614], [6.295, 4.165, 10.643], [8.81, 4.095, 10.625], [7.686, 6.337, 10.027], [4.596, 8.306, 11.387], [2.778, 10.134, 8.484], [10.465, 8.581, 11.24], [1.266, 2.675, 8.375], [3.678, 4.028, 8.686], [6.469, 0.862, 6.989], [2.867, 3.545, 15.151], [9.96, 3.4, 15.873], [7.112, 2.766, 13.214], [7.447, 4.266, 8.249], [7.717, 10.283, 6.933], [4.834, 8.659, 7.698], [3.55, 8.438, 5.405], [7.398, 0.682, 9.754], [1.484, 5.181, 7.094], [7.299, 7.582, 7.683], [10.2, 1.971, 11.726], [7.886, 9.668, 9.382], [5.028, 1.23, 20.285], [5.354, 0.035, 6.064], [4.103, 7.105, 12.326], [2.321, 7.546, 6.027], [1.889, 7.946, 17.152], [3.385, 9.357, 18.816], [3.617, 4.311, 24.544], [6.062, 7.806, 24.592], [7.582, 0.88, 21.025], [6.382, 6.054, 22.78], [7.499, 0.806, 23.06], [10.286, 4.518, 20.565], [3.661, 6.05, 22.584], [6.203, 8.369, 16.91], [2.316, 7.67, 20.834], [8.916, 9.553, 22.583], [7.5, 4.305, 23.066], [8.87, 7.806, 24.541], [3.616, 0.806, 24.535], [2.251, 7.803, 23.061], [6.057, 0.801, 24.585], [3.228, 4.637, 16.768], [6.576, 5.251, 15.52], [6.098, 9.193, 19.407], [6.679, 2.67, 20.225], [7.535, 7.773, 20.974], [8.864, 0.808, 24.536], [1.22, 5.276, 16.59], [3.524, 6.164, 20.434], [10.164, 6.053, 24.169], [1.331, 2.64, 19.633], [2.251, 4.305, 23.066], [4.916, 9.551, 24.163], [6.381, 2.556, 22.778], [1.136, 9.554, 22.782], [7.205, 3.406, 15.08], [7.2, 6.565, 18.98], [6.061, 4.301, 24.595], [9.529, 5.611, 18.419], [8.91, 2.559, 22.584], [4.913, 6.052, 24.171], [2.247, 0.806, 23.064], [3.66, 2.562, 22.585], [10.178, 2.305, 20.754], [7.502, 7.803, 23.065], [8.586, 9.567, 20.486], [1.132, 6.053, 22.774], [7.672, 0.055, 16.356], [2.58, 4.392, 21.054], [9.871, 8.037, 19.961], [0.668, 4.435, 18.744], [8.868, 4.311, 24.541], [3.664, 9.551, 22.579], [1.13, 2.554, 22.774], [2.631, 0.648, 20.908], [5.019, 3.834, 20.308], [0.265, 0.074, 17.743], [10.271, 0.28, 20.541], [9.23, 1.153, 17.62], [4.176, 9.602, 12.331], [10.163, 9.553, 24.171], [8.837, 6.066, 20.31], [0.812, 7.801, 24.591], [0.807, 0.806, 24.593], [4.913, 2.554, 24.17], [2.56, 5.234, 18.671], [0.811, 4.302, 24.592], [7.636, 4.362, 20.931], [3.62, 7.804, 24.534], [4.299, 9.854, 20.526], [10.162, 2.554, 24.168], [3.957, 8.123, 17.18], [9.844, 7.4, 16.116], [3.402, 2.625, 20.33], [6.387, 9.552, 22.772], [8.91, 6.056, 22.583], [5.603, 6.297, 13.873], [1.95, 0.744, 10.768], [8.936, 2.373, 19.266], [6.03, 8.536, 14.026], [1.527, 6.948, 14.455], [0.126, 3.036, 17.298], [1.147, 9.35, 19.323], [6.6, 2.566, 18.237], [3.987, 6.33, 16.122], [5.598, 2.631, 15.879], [1.93, 1.511, 13.467], [3.916, 2.896, 17.9], [8.159, 10.182, 18.604], [8.052, 6.328, 16.887], [2.208, 6.083, 12.496], [5.003, 7.639, 20.991], [4.887, 9.685, 13.975], [8.773, 2.226, 15.839], [6.672, 9.915, 17.499], [4.722, 6.941, 18.748], [0.982, 0.897, 12.169], [3.971, 9.337, 15.4], [0.951, 6.955, 16.026], [5.26, 0.489, 17.448]]}, "structure_after_r2SCAN": {"cell_angstrom": [10.5, 10.5, 30.0], "elements": "Si Si O O Si O O Si O Si Si Si O O O O Si Si O O O O Si O O O O O Si O Si O O O O O Si O Si O Si O O O O O O O O O Si O Si Si Si Si O Si O O O O O Si Si O O O O O O Si O O O O O O Hf O O O O O Hf O O Hf O Hf O O Hf O O O Hf Hf O Hf Hf O O Hf O O O O Hf Hf O Hf Hf Hf O O O O Hf O O O O O O O Hf O Hf Hf O O Hf O O O O Hf Hf Hf O Hf O O Y O O O O O Y O O O O O O Y Y O V O V O V O V O", "tags": "100111101110010111010010101001011010100111000111111010001110000100111010112212212112222221111121121222211212222121211112221111112122212121211122111111111111111111111111", "positions_angstrom": [[6.196, 1.597, 12.474], [10.06, 7.42, 6.503], [2.42, 7.739, 7.642], [3.713, 8.197, 9.996], [6.366, 7.102, 19.419], [0.446, 3.309, 9.612], [6.244, 8.177, 10.915], [6.4, 3.985, 7.05], [6.931, 0.752, 11.283], [9.637, 2.709, 10.365], [5.431, 1.743, 17.153], [7.18, 6.887, 6.197], [9.618, 8.591, 7.555], [0.438, 3.141, 14.282], [2.889, 2.609, 8.566], [0.48, 9.273, 9.78], [1.944, 2.926, 13.743], [7.567, 4.687, 9.838], [6.654, 5.325, 6.107], [2.062, 3.709, 12.384], [2.307, 5.9, 5.846], [6.117, 7.909, 5.466], [4.942, 3.85, 11.432], [0.992, 3.598, 7.04], [3.873, 4.343, 10.27], [8.722, 7.001, 5.637], [7.348, 6.39, 12.558], [6.251, 1.048, 8.614], [8.091, 9.01, 7.92], [4.684, 4.671, 12.76], [3.432, 8.661, 8.492], [5.749, 0.713, 13.782], [0.362, 9.627, 12.31], [0.709, 1.144, 8.487], [4.894, 2.259, 11.76], [4.889, 4.062, 7.619], [7.583, 7.254, 11.254], [2.571, 5.163, 8.32], [4.986, 8.916, 6.091], [0.954, 7.153, 11.315], [1.439, -0.024, 9.312], [8.956, 8.154, 11.27], [0.806, 8.001, 5.599], [0.138, 6.085, 7.264], [6.625, 2.439, 6.468], [9.074, 4.277, 15.669], [8.669, 1.691, 9.548], [6.298, 4.086, 10.597], [8.811, 4.036, 10.655], [7.725, 6.272, 9.95], [4.681, 8.262, 11.307], [2.778, 10.134, 8.484], [10.536, 8.415, 11.138], [1.266, 2.675, 8.375], [3.678, 4.028, 8.686], [6.469, 0.862, 6.989], [3.01, 3.145, 14.9], [10.105, 3.056, 15.623], [7.138, 2.74, 13.145], [7.447, 4.266, 8.249], [7.717, 10.283, 6.933], [4.834, 8.659, 7.698], [3.55, 8.438, 5.405], [7.405, 0.675, 9.739], [1.484, 5.181, 7.094], [7.299, 7.582, 7.683], [10.156, 1.832, 11.677], [7.907, 9.669, 9.377], [5.29, 0.755, 19.947], [5.354, 0.035, 6.064], [4.203, 7.08, 12.261], [2.321, 7.546, 6.027], [2.194, 7.499, 16.883], [3.676, 8.931, 18.509], [3.856, 3.824, 24.196], [6.302, 7.318, 24.244], [7.827, 0.414, 20.68], [6.621, 5.566, 22.432], [7.738, 0.318, 22.712], [10.529, 4.036, 20.232], [3.9, 5.563, 22.235], [6.512, 7.943, 16.532], [2.579, 7.162, 20.471], [9.155, 9.066, 22.235], [7.739, 3.817, 22.718], [9.109, 7.318, 24.192], [3.855, 0.319, 24.187], [2.49, 7.315, 22.713], [6.297, 0.314, 24.236], [3.635, 4.146, 16.471], [6.849, 5.117, 15.269], [6.363, 8.728, 19.018], [6.909, 2.202, 19.902], [7.787, 7.318, 20.626], [9.103, 0.32, 24.188], [1.541, 4.862, 16.338], [3.815, 5.666, 20.106], [10.403, 5.566, 23.821], [1.544, 2.16, 19.298], [2.49, 3.817, 22.718], [5.155, 9.064, 23.815], [6.62, 2.068, 22.429], [1.375, 9.067, 22.434], [7.308, 3.24, 15.037], [7.466, 6.085, 18.667], [6.3, 3.813, 24.247], [9.878, 5.232, 18.131], [9.149, 2.071, 22.235], [5.152, 5.564, 23.823], [2.487, 0.318, 22.716], [3.9, 2.074, 22.237], [10.374, 1.868, 20.408], [7.741, 7.316, 22.717], [8.853, 9.125, 20.137], [1.371, 5.565, 22.426], [8.034, -0.441, 15.96], [2.793, 3.917, 20.692], [10.123, 7.63, 19.6], [0.986, 3.99, 18.427], [9.107, 3.824, 24.193], [3.903, 9.064, 22.231], [1.37, 2.066, 22.426], [2.875, 0.131, 20.54], [5.249, 3.369, 19.983], [0.541, -0.385, 17.415], [10.512, -0.163, 20.23], [9.532, 0.708, 17.248], [4.335, 9.596, 12.211], [10.402, 9.065, 23.822], [9.106, 5.583, 19.983], [1.052, 7.314, 24.243], [1.046, 0.318, 24.245], [5.152, 2.066, 23.822], [2.923, 4.722, 18.333], [1.05, 3.814, 24.243], [7.892, 3.878, 20.581], [3.859, 7.317, 24.186], [4.594, 9.38, 20.219], [10.401, 2.067, 23.82], [4.215, 7.695, 16.948], [10.209, 6.97, 15.755], [3.616, 2.138, 19.966], [6.626, 9.065, 22.424], [9.149, 5.568, 22.235], [5.658, 6.28, 13.86], [1.94, 0.669, 10.746], [9.161, 1.901, 18.893], [6.311, 8.572, 13.719], [1.902, 6.477, 14.154], [0.373, 2.603, 16.962], [1.435, 8.957, 19.061], [6.809, 2.129, 17.902], [4.266, 5.9, 15.846], [5.508, 2.755, 15.855], [1.886, 1.246, 13.419], [4.017, 2.253, 17.779], [8.386, 9.803, 18.252], [8.38, 6.11, 16.632], [2.426, 5.807, 12.101], [5.276, 7.194, 20.668], [5.058, 9.58, 13.843], [8.945, 1.877, 15.511], [6.98, 9.504, 17.101], [5.012, 6.474, 18.433], [0.927, 0.728, 12.119], [4.18, 8.882, 15.156], [1.31, 6.495, 15.723], [5.572, 0.119, 16.917]]}, "run_times": ["melt and quench of 2 cells with the learned potential PET-MAD, 64 runs (168 atoms): 2,280 to 5,525 s each on 4 vCPUs (AMD EPYC, Intel Xeon).", "r²SCAN relaxation, 128 runs (168 atoms): 89 to 735 s each on 16 vCPUs (AMD EPYC, Intel Xeon).", "HSE06 single point, 4 runs (168 atoms): 454 to 712 s each on 16 vCPUs (AMD EPYC)."]}